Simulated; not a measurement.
{"formula": "HfNbN2", "space_group": "Pbcm", "property": "electric field gradients and quadrupole couplings", "method": {"name": "r²SCAN", "program": "dft", "known_error": "In our tests on 74 crystals, 83 quadrupole couplings of various elements lay typically 10% from the measured ones, and within 25% four times in five, though small ones can be far off."}, "notes": ["The gradients are for atoms at rest. Vzz is the tensor's principal value of largest size. A coupling is the size of eQVzz/h, for the isotope's tabulated quadrupole moment Q (Stone, IAEA, INDC(NDS)-0833, 2021). A site's number counts its element's sites in the structure's order.", "Spin–orbit coupling is left out, which can move the gradients at and beside Hf. In our tests it moved some heavy elements' by next to nothing, and Bi's in Bi₂Se₃ by over half."], "caution": "Some of these results are doubtful; see the notes after them.", "values": {"sites": {"Hf": {"Vzz_1e21_V_per_m2": 2.11, "asymmetry": 0.29, "isotope": "177Hf", "quadrupole_coupling_size_MHz": 172, "highest_NQR_line_MHz": 36.6}, "Nb": {"Vzz_1e21_V_per_m2": -1.19, "asymmetry": 0.01, "Vzz_axis": "at 53° to its shortest bond (to N)", "isotope": "93Nb", "quadrupole_coupling_size_MHz": 9.21, "highest_NQR_line_MHz": 1.54}, "N1": {"Vzz_1e21_V_per_m2": 1.32, "asymmetry": 0.92, "isotope": "14N", "quadrupole_coupling_size_MHz": 0.652, "highest_NQR_line_MHz": 0.639}, "N2": {"Vzz_1e21_V_per_m2": -1.66, "asymmetry": 0.5, "isotope": "14N", "quadrupole_coupling_size_MHz": 0.82, "highest_NQR_line_MHz": 0.717}}}, "structure": {"cell": {"a": 6.115, "b": 5.288, "c": 5.508}, "sites": [["Hf", "4d", 0.1282, 0.081, 0.25], ["Nb", "4d", 0.38, 0.5857, 0.25], ["N", "4c", 0.3769, 0.25, 0], ["N", "4c", 0.8723, 0.25, 0]], "relaxed_in": "r²SCAN", "starting_structure": "a calculated one from the Alexandria database"}, "ground_state": {"method": "r²SCAN", "program": "dft", "energy_above_hull_meV_per_atom": 57, "magnetic_order": "none"}, "notes_on_the_results": {"notes": ["At Nb, a coarser mesh of k-points changes the gradient by 7%.", "Among the atoms of Nb, Vzz lies along 2 different directions.", "By Löwdin's projections, Nb's d orbitals hold 3.91 electrons, and dxy + dx²−y² − (dxz + dyz)/2 − dz² is −0.06, with z along the axis of Vzz. These counts move charge from anions to cations, so they compare only between sites with like neighbours, and to about 0.03 electron. A positive imbalance makes Vzz more positive, but uneven p orbitals, which aren't counted, often outweigh it.", "At Hf, N1 and N2, a coarser mesh of k-points may change the gradient by up to a quarter, or by 0.04 × 10²¹ V/m² where it is small.", "Where the asymmetry is near 1, Vzz's sign and axis say little."]}, "run_times": {"this_property": ["r²SCAN single point with electric field gradients, 2 runs (16 atoms): 14 s (1,080 k-points) and 17 s (490 k-points) on 16 vCPUs.", "r²SCAN single point (16 atoms, 490 k-points): 21 s on 16 vCPUs (Intel Xeon).", "Together these used 14 vCPU-minutes."]}}